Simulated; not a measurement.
{"reaction": "Zr(tBu)4 → Zr(tBu)3 + tBu", "what": "Loss of tBu from tetrakis(tert-butyl)zirconium as a radical, in the gas", "ligands": {"tBu": "tert-butyl"}, "about": "Each species is calculated as one uncharged molecule in vacuum, in its lowest form found, whatever its form in a real solid, liquid or vapour. Molecules are chosen to fill series, and some have never been made.", "series": ["Loss of tBu from M(tBu)4 as a radical, in the gas", "Loss of X from ZrX4 as a radical, in the gas", "Loss of tBu from Zr(tBu)Z3 as a radical, in the gas"], "method": {"program": "The DFT code, in Gaussian basis sets, with all electrons and scalar relativity (X2C).", "structures": "Shapes, conformers and spins were searched with the learned potential OrbMol-v2. The lowest few of each spin were then relaxed in PBE0-D3(BJ), which also gave the harmonic vibrations. That used x2c-TZVPPall on C and H, and the energies' basis on other atoms.", "energies": "Single points on those structures, each with a search for lower electronic states, in x2c-TZVPPall (quadruple zeta from K on) with added diffuse functions, and with no counterpoise correction. Open shells are unrestricted, and so is a singlet where that lowers it. Each species has the spin that is lowest in ωB97M-V, which is the main method. ωB97M(2) is a double hybrid. Its second-order term can fail badly for a partly filled d shell, above all in the first row.", "thermal_terms": "An ideal gas at 1 bar, of rigid rotors with PBE0-D3(BJ)'s unscaled harmonic vibrations. The entropy of modes under about 100 cm⁻¹ is damped by Grimme's formula. Only one conformer counts, so entropies and free energies of floppy molecules are rough. All the methods share these terms, and the spin–orbit shift.", "charges_and_bond_orders": "Intrinsic charges and spin populations come from the DFT code's own form of intrinsic atomic orbitals, and bond orders are Wiberg–Mayer indices in similar orbitals.", "spin_orbit_coupling": "Its shift is that of self-consistent two-component PBE0, in a triple-zeta basis with spin–orbit core potentials on heavy atoms. A light degenerate radical has its first-order lowering instead, and a free F, Cl or Br atom has its hydride's shift plus that lowering (an atom's from the DFT code's built-in PBE atom)."}, "check_against_measurements": "This reaction counts as unchecked, as the check had too few cases like it. On 30 measured transition metals' bond enthalpies (nearly all to F, Cl or methyl, and none of them to Zr or Hf), ωB97M-V is off by a mean of 18 kJ/mol (4.8%), and passes the marks that were set beforehand.", "check_of_the_search": "Of 139 random reactions that were searched again, with 2.5 times the effort and other random starts, 0 of 263 species and 2 of 32 saddles came out over 4 kJ/mol lower. The largest fall in a barrier was 41 kJ/mol (13%). The reaction enthalpies moved by a mean of 0.1 kJ/mol (0.04%). That leaves out 1 whose repeat hadn't ended.", "products_less_reactants": {"enthalpy_at_298_K_kJ_per_mol": {"ωB97M-V": 261.1, "PBE0-D3(BJ)": 241.3, "r²SCAN-D4": 222.3, "ωB97M(2)": 262.7}, "agreement": "The 4 values agree on its sign. They span 40 kJ/mol, or 15% of ωB97M-V's.", "its_parts_kJ_per_mol": {"ωB97M-V electronic energy": 274.3, "spin–orbit shift": 0.0, "PBE0-D3(BJ) zero-point energy": -14.7, "heating to 298 K": 1.4}, "PBE0-D3(BJ)_entropy_at_298_K_J_per_mol_K": 232, "ωB97M-V_Gibbs_energy_at_1_bar_kJ_per_mol": {"298 K": 192, "500 K": 145, "700 K": 100}, "D3(BJ)_dispersion's_part_of_PBE0's_value_kJ_per_mol": 38.8}, "the_broken_bond_in_PBE0-D3(BJ)": {"ligand": "tBu", "distances_Å": {"Zr–C": 2.256}, "bond_order": 0.78, "relaxed_force_constant_N_per_m": 156, "ligand's_intrinsic_charge_e": -0.34, "ligand's_Bader_charge_e": -0.53, "electronic_energy_to_part_the_unrelaxed_fragments_kJ_per_mol": 317, "their_relaxation_afterwards_kJ_per_mol": {"the rest": -23, "the ligand": -39}}, "ceilings_on_the_rate": {"method": "A rough ceiling, as no path was searched: the equilibrium constant, times the rate at which the two products would rejoin if every collision of hard spheres 5 Å across did so, and at most kT/h. A barrier to rejoining, a change of spin or the need to line up makes the real rate lower, perhaps by powers of ten. It's the forward rate alone, in the high-pressure limit, so a small molecule at a reactor's pressure can be far slower, and a surface far faster. The rates aren't checked against measurements, and an error of 10 kJ/mol changes one 8-fold at 300 °C. The methods share their entropies, whose error can be tenfold too, and isn't in the spread.", "200 °C": {"log10_of_the_rate_per_s": {"ωB97M-V": -7.0, "PBE0-D3(BJ)": -4.8, "r²SCAN-D4": -2.7, "ωB97M(2)": -7.1}, "spread_across_methods_in_powers_of_ten": 4.5, "in_ωB97M-V": {"set_by": "the products' parting", "ΔH_kJ_per_mol": 259, "log10_of_the_prefactor_of_exp(−ΔH/RT)_per_s": 21.6}}, "300 °C": {"log10_of_the_rate_per_s": {"ωB97M-V": -2.0, "PBE0-D3(BJ)": -0.2, "r²SCAN-D4": 1.5, "ωB97M(2)": -2.1}, "spread_across_methods_in_powers_of_ten": 3.7, "in_ωB97M-V": {"set_by": "the products' parting", "ΔH_kJ_per_mol": 257, "log10_of_the_prefactor_of_exp(−ΔH/RT)_per_s": 21.5}}, "400 °C": {"log10_of_the_rate_per_s": {"ωB97M-V": 1.5, "PBE0-D3(BJ)": 3.0, "r²SCAN-D4": 4.5, "ωB97M(2)": 1.4}, "spread_across_methods_in_powers_of_ten": 3.1, "in_ωB97M-V": {"set_by": "the products' parting", "ΔH_kJ_per_mol": 256, "log10_of_the_prefactor_of_exp(−ΔH/RT)_per_s": 21.3}}}, "species": [{"species": "Zr(tBu)4", "name": "tetrakis(tert-butyl)zirconium", "formula": "C16H36Zr", "spin": "singlet", "starts_relaxed": {"by the learned potential": 32, "by DFT, until clearly higher": 1}, "in_PBE0-D3(BJ)": {"bonds_to_the_centre": [{"ligand": "tBu", "count": 4, "distances_Å": {"Zr–C": 2.256}, "bond_order": 0.78, "relaxed_force_constant_N_per_m": 156, "ligand's_intrinsic_charge_e": -0.34}], "angles_degrees": {"C–Zr–C": [109, 110]}, "centre's_charge_e": {"intrinsic": 1.39, "Bader": 2.12}, "dipole_moment_D": 0.0, "highest_filled_level_eV": -6.26, "orbital_gap_eV": 5.38, "zero_point_energy_kJ_per_mol": 1256.3, "entropy_at_298_K_J_per_mol_K": 704, "strongest_harmonic_infrared_bands_[cm⁻¹,km/mol]": [[809, 119], [1499, 126], [2980, 1017], [3063, 316], [3104, 228]], "atoms_Å": "Zr 0.000 0.000 0.000; C 2.458 1.293 -1.417; C 2.214 0.195 -0.388; C 2.758 -1.126 -0.919; C 2.930 0.551 0.910; H 2.069 2.264 -1.097; H 2.012 1.062 -2.389; H 3.536 1.426 -1.592; H 2.266 -1.443 -1.844; H 2.660 -1.940 -0.196; H 3.831 -1.038 -1.147; H 2.775 -0.194 1.695; H 2.618 1.521 1.307; H 4.016 0.615 0.746; C -0.060 3.002 0.839; C -0.685 1.697 1.319; C -0.256 1.431 2.758; C -2.204 1.812 1.257; H -0.318 3.236 -0.198; H -0.412 3.847 1.451; H 1.031 2.997 0.915; H -0.552 2.267 3.410; H -0.722 0.533 3.174; H 0.827 1.321 2.861; H -2.564 2.058 0.255; H -2.708 0.894 1.574; H -2.558 2.613 1.924; C -0.395 -0.790 -2.990; C -1.116 0.072 -1.959; C -2.532 -0.455 -1.760; C -1.177 1.511 -2.459; H 0.610 -0.423 -3.214; H -0.947 -0.794 -3.943; H -0.305 -1.834 -2.676; H -3.093 0.116 -1.014; H -3.102 -0.392 -2.700; H -2.549 -1.505 -1.455; H -0.185 1.950 -2.602; H -1.687 1.560 -3.432; H -1.734 2.165 -1.782; C 0.624 -2.198 2.122; C -0.412 -1.966 1.028; C -1.804 -1.934 1.649; C -0.337 -3.099 0.011; H 0.629 -1.402 2.873; H 1.639 -2.285 1.725; H 0.416 -3.136 2.657; H -2.036 -2.899 2.124; H -1.898 -1.173 2.428; H -2.591 -1.751 0.911; H -1.099 -3.013 -0.768; H 0.637 -3.159 -0.482; H -0.502 -4.070 0.504"}}, {"species": "Zr(tBu)3", "name": "tris(tert-butyl)zirconium", "formula": "C12H27Zr", "spin": "doublet", "⟨S²⟩_in_ωB97M-V": 0.752, "starts_relaxed": {"by the learned potential": 36, "by DFT, until clearly higher": 2}, "in_PBE0-D3(BJ)": {"bonds_to_the_centre": [{"ligand": "tBu", "count": 1, "distances_Å": {"Zr–C": 2.247}, "bond_order": 0.76, "relaxed_force_constant_N_per_m": 132, "ligand's_intrinsic_charge_e": -0.34}, {"ligand": "tBu", "count": 1, "distances_Å": {"Zr–C": 2.215}, "bond_order": 0.76, "relaxed_force_constant_N_per_m": 178, "ligand's_intrinsic_charge_e": -0.29}, {"ligand": "tBu", "count": 1, "distances_Å": {"Zr–C": 2.231}, "bond_order": 0.75, "relaxed_force_constant_N_per_m": 165, "ligand's_intrinsic_charge_e": -0.31}], "angles_degrees": {"C–Zr–C": [117, 118, 119]}, "centre's_charge_e": {"intrinsic": 0.94, "Bader": 1.69}, "centre's_intrinsic_spin_population": 0.96, "dipole_moment_D": 0.43, "highest_filled_level_eV": -3.89, "orbital_gap_eV": 3.03, "zero_point_energy_kJ_per_mol": 935.6, "entropy_at_298_K_J_per_mol_K": 623, "strongest_harmonic_infrared_bands_[cm⁻¹,km/mol]": [[2963, 198], [2972, 428], [2993, 282], [3059, 83], [3094, 90]], "atoms_Å": "Zr 0.000 0.000 0.000; C 0.750 -0.871 2.573; C 1.662 -0.628 1.375; C 2.454 0.655 1.590; C 2.583 -1.807 1.147; H 1.305 -0.825 3.523; H 0.257 -1.845 2.530; H -0.039 -0.106 2.675; H 3.034 0.613 2.526; H 1.817 1.544 1.664; H 3.165 0.833 0.778; H 3.257 -1.968 2.003; H 3.217 -1.664 0.268; H 2.027 -2.738 1.002; C -0.737 -0.335 -3.327; C 0.056 -0.706 -2.099; C 1.493 -0.204 -2.149; C 0.056 -2.206 -1.839; H -0.345 -0.819 -4.235; H -1.783 -0.639 -3.230; H -0.723 0.743 -3.507; H 1.983 -0.159 -1.145; H 1.571 0.796 -2.579; H 2.157 -0.877 -2.709; H 0.662 -2.746 -2.585; H 0.493 -2.473 -0.863; H -0.953 -2.621 -1.862; C -0.486 3.059 1.346; C -0.987 1.948 0.454; C -1.421 2.466 -0.907; C -2.083 1.116 1.086; H -1.251 3.832 1.518; H -0.178 2.690 2.328; H 0.379 3.559 0.901; H -2.285 3.145 -0.826; H -1.729 1.664 -1.589; H -0.615 3.016 -1.399; H -2.027 0.002 0.838; H -2.060 1.147 2.176; H -3.096 1.362 0.751"}}, {"species": "tBu", "name": "tert-butyl radical", "formula": "C4H9", "smiles": "C[C](C)C", "spin": "doublet", "⟨S²⟩_in_ωB97M-V": 0.754}], "run_times": ["search over shapes, conformers and spins, with the learned potential OrbMol-v2, 3 runs (13 to 53 atoms): 9 to 514 s each on 4 vCPUs (AMD EPYC).", "PBE0-D3(BJ) relaxations and vibrations, in the DFT code (53 atoms): 469 s on 32 vCPUs (AMD EPYC).", "single points in four functionals, with PBE0's charges and bond orders, in the DFT code (53 atoms): 397 s on 32 vCPUs (AMD EPYC).", "PBE0-D3(BJ) relaxations and vibrations, in the DFT code (40 atoms): 1,347 s on 16 vCPUs (AMD EPYC).", "single points in four functionals, with PBE0's charges and bond orders, in the DFT code (40 atoms): 878 s on 16 vCPUs (AMD EPYC).", "PBE0-D3(BJ) relaxations and vibrations, in the DFT code (13 atoms): 42 s on 4 vCPUs (AMD EPYC).", "single points in four functionals, with PBE0's charges and bond orders, in the DFT code (13 atoms): 39 s on 4 vCPUs (AMD EPYC).", "PBE0 single points without and with spin–orbit coupling, in the DFT code, 2 runs (40 to 53 atoms): 57 to 467 s each on 16 vCPUs (AMD EPYC).", "PBE0 single points without and with spin–orbit coupling, in the DFT code (13 atoms): 26 s on 4 vCPUs (AMD EPYC).", "PBE0-D3(BJ) single points of the two unrelaxed fragments, in the DFT code (40 atoms): 51 s on 16 vCPUs (AMD EPYC)."]}